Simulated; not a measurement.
{"formula": "PbFe3(CO3)4", "space_group": "C2", "property": "orbital make-up of the electronic states", "method": {"name": "r²SCAN+U (U = 2.5 eV on Fe), with Löwdin's projections of the states", "program": "our DFT code", "known_error": "In our tests on eleven compounds of Cr to Ni, VASP's U, which acts on other orbitals than our DFT code's, gave the d states 1 to 9 points more of the valence edge, in one made the lowest empty state another band's, and moved the d states' centre up by up to 0.4 eV and the anion's p down by up to 0.6 in the five where those were compared, while another choice of orbitals often changes a share by 10 to 60% of itself."}, "notes": ["Our DFT code projects the states on free atoms' orbitals, made orthogonal by Löwdin's method, and our own script averages over energy, so counts and shares are approximate.", "A shell's centre is the mean energy of the middle 80% of its filled states, over all its element's atoms, and its marks are the means around their 10% and 90% points. Its count includes its share of the bonds, so a formally empty shell has one too.", "What a shell has below the lowest energy that is counted, as in the 2s bands of N, O and F, is left out, so its count can be short.", "Energies are from the valence-band top, and states are counted down to −12 eV, or −17 for Pb 6s. A shell may have gaps between its marks, so its centre is a mean and needn't be a level. Weight in a distant band can pull a mark far out, and the centre too.", "The U lowers the filled states of the shell that it acts on and raises the empty ones, so these figures depend on its size.", "The shares of the highest filled and the lowest empty state are means over any states that are degenerate with them. Those within 0.3 eV can differ, since a flatter band nearby can outweigh that state.", "The rest of the states lies in shells that aren't named, such as most elements' outer s, or in no orbital, as between the atoms. Most metals' empty p shells aren't projected on, so their neighbours' counts and shares take in part of that weight.", "These states are calculated without spin–orbit coupling, which would split Pb 6p.", "The remaining notes are on the crystal's structure and ground state.", "In our tests on oxides, the gap in r²SCAN with a U missed measured ones by 0.5 eV on average, and was about as often too wide as too narrow.", "With spin–orbit coupling a gap in r²SCAN+U is usually too narrow, so it needn't be nearer the real one than the gap without.", "r²SCAN+U can choose the wrong magnetic order, or give one to a crystal that really has none.", "With a U, an order of the d orbitals can distort a crystal far more than it really does."], "caution": "The crystal's structure or ground state is in some doubt; see the notes after the results.", "values": {"filled_shells": {"Pb 6s": {"electrons_per_atom": 1.9, "centre_eV": -6.28, "lower_mark_eV": -9.8, "upper_mark_eV": -1.6}, "Pb 6p": {"electrons_per_atom": 0.8, "centre_eV": -5.6, "lower_mark_eV": -9.5, "upper_mark_eV": -2.7}, "Fe 3d": {"electrons_per_atom": 6.2, "centre_eV": -3.35, "lower_mark_eV": -6.1, "upper_mark_eV": -0.4}, "C 2p": {"electrons_per_atom": 1.4, "centre_eV": -7.79, "lower_mark_eV": -8.8, "upper_mark_eV": -5.7}, "O 2p": {"electrons_per_atom": 4.8, "centre_eV": -4.98, "lower_mark_eV": -9.2, "upper_mark_eV": -2.0}}, "shares_within_0.3_eV_of_the_valence_band_top_percent": {"Fe 3d": 91, "O 2p": 7, "C 2p": 1, "the rest": 1}, "shares_within_0.3_eV_of_the_conduction_band_bottom_percent": {"Fe 3d": 78, "C 2p": 10, "O 2p": 5, "Pb 6p": 3, "the rest": 4}, "shares_of_the_highest_filled_state_percent": {"Fe 3d": 88, "O 2p": 10, "Pb 6s": 1, "C 2p": 1, "the rest": 1}, "shares_of_the_lowest_empty_state_percent": {"Fe 3d": 69, "C 2p": 14, "O 2p": 6, "Pb 6p": 5, "the rest": 6}, "other_spins_edge_below_the_valence_band_top_eV": 0.17, "other_spins_edge_above_the_conduction_band_bottom_eV": 0.19, "top_and_bottom_have_opposite_spins": false}, "structure": {"cell": {"a": 7.772, "b": 9.877, "c": 6.131, "beta": 109.8}, "sites": [["Pb", "2a", 0, 0, 0], ["Fe", "2a", 0, 0.4683, 0], ["Fe", "4c", 0.2271, 0.7771, 0.547], ["C", "2b", 0, 0.0505, 0.5], ["C", "2b", 0, 0.5085, 0.5], ["C", "4c", 0.2294, 0.733, 0.0448], ["O", "2b", 0, 0.6388, 0.5], ["O", "2b", 0, 0.9191, 0.5], ["O", "4c", 0.0598, 0.4425, 0.3586], ["O", "4c", 0.086, 0.1135, 0.3862], ["O", "4c", 0.1875, 0.7956, 0.2025], ["O", "4c", 0.2095, 0.3026, 0.0924], ["O", "4c", 0.211, 0.605, 0.0192]], "relaxed_in": "r²SCAN+U (U = 2.5 eV on Fe)", "starting_structure": "a calculated one from the Alexandria database"}, "ground_state": {"method": "r²SCAN+U", "program": "our DFT code", "energy_above_hull_meV_per_atom": 25, "magnetic_order": "ferrimagnetic", "kind_of_order_is_decided_in_this_method": false}, "notes_on_the_results": {"notes": ["The remaining notes are on the crystal's structure and ground state.", "The crystal's relaxation began in space group R32 with 20 atoms in the primitive cell, and didn't keep that symmetry.", "The magnetic order is undecided, since the order that was lowest in rougher runs has no final run on this structure.", "The pattern of the opposed spins is in doubt, since the order that was lowest in rougher runs seems to lack a change of structure by which the ground state gained.", "The electrons with a U may settle in several states, and this is the lowest that a search found in this cell."]}, "run_times": {"this_property": ["Our DFT code, r²SCAN+U single point with density of states (20 atoms, 5×5×5 k-mesh, 10×10×10 k-mesh for the density of states, spin-polarised): 7.3 min on 16 vCPUs (Intel Xeon)."]}}